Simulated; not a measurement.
{"material": "amorphous Si₇₂H₂₂N₆ at 1.981 g/cm³", "nominal_atomic_percent": {"H": 22.0, "N": 6.0, "Si": 72.0}, "how_its_cells_were_made": "Learned potentials (NEPs) cooled 6 melts of about 118 atoms (starting temperature 2100 to 2300 K) at 4.7 to 20 K/ps, at the stated density. Of several coolings of each, the amorphous one of lowest energy was annealed by the learned potential PET-MAD. The amorphous ones were 6 from NEP89. VASP, in r²SCAN+rVV10 without spin, then relaxed each glass's atoms at 0 K. Springs hindered gas molecules from forming while it was hot. The density is an input. So fast a quench leaves far more dangling bonds than a real film has, and the composition may really crystallise or unmix.", "cell": "Number 1 of 6. One cell's values scatter about the glass's.", "atoms_in_the_cell": {"H": 25, "N": 7, "Si": 83}, "structure": {"method": "A learned potential's quench, last relaxed in r²SCAN+rVV10 by our DFT code.", "cubic_cell_side_angstrom": 12.718, "positions_angstrom": {"H": [[9.14, 10.47, 12.1], [9.29, 5.54, 0.3], [0.99, 6.73, 12.07], [12.41, 8.07, 1.91], [10.04, 8.05, 2.49], [6.69, 3.66, 3.16], [5.8, 6.23, 0.52], [11.44, 6.16, 3.08], [0.47, 4.24, 2.0], [6.0, 7.98, 12.22], [7.29, 9.85, 3.23], [9.06, 3.67, 1.39], [5.92, 10.36, 12.33], [0.23, 10.17, 0.05], [10.89, 11.3, 1.52], [12.18, 10.44, 10.5], [6.65, 8.18, 1.86], [1.62, 6.29, 2.59], [2.19, 8.72, 12.54], [9.17, 4.86, 4.03], [8.27, 12.42, 0.11], [7.75, 4.85, 6.35], [5.14, 12.15, 0.94], [5.58, 6.15, 2.57], [7.21, 6.69, 9.66]], "N": [[6.62, 1.5, 7.16], [8.76, 3.23, 8.24], [3.53, 9.22, 8.92], [1.08, 8.38, 10.05], [1.33, 10.78, 8.13], [2.09, 10.7, 10.88], [9.18, 1.07, 6.27]], "Si": [[3.63, 8.51, 3.51], [9.54, 3.65, 4.82], [11.52, 11.55, 4.72], [6.31, 9.21, 11.47], [8.51, 10.69, 9.04], [10.97, 1.07, 10.15], [3.43, 3.97, 1.17], [5.1, 3.4, 9.33], [12.68, 8.1, 5.68], [1.93, 7.72, 11.48], [10.34, 3.01, 11.3], [8.85, 0.22, 9.55], [5.8, 10.84, 5.8], [9.91, 4.05, 7.13], [2.58, 6.34, 3.75], [1.25, 6.09, 5.66], [3.27, 1.09, 6.93], [5.72, 3.7, 4.31], [12.7, 5.18, 9.67], [8.67, 3.99, 9.88], [2.82, 6.01, 7.49], [5.23, 9.09, 9.32], [10.19, 7.64, 10.92], [3.55, 4.14, 3.59], [5.5, 6.8, 9.23], [0.48, 3.84, 5.67], [5.25, 1.42, 8.25], [0.45, 10.94, 11.51], [3.21, 8.39, 7.38], [8.88, 6.3, 9.49], [9.69, 2.44, 0.8], [6.82, 0.48, 10.67], [0.07, 0.5, 11.56], [0.64, 1.34, 0.95], [11.21, 7.22, 2.06], [6.33, 1.97, 12.35], [11.57, 2.61, 4.42], [12.06, 4.52, 11.84], [11.45, 1.68, 2.22], [1.66, 9.96, 2.68], [1.98, 9.79, 9.45], [6.57, 7.49, 5.13], [3.78, 6.4, 10.85], [7.68, 10.81, 4.31], [3.81, 12.63, 0.44], [6.35, 10.7, 8.11], [4.69, 8.8, 5.62], [9.7, 6.39, 7.31], [8.66, 9.49, 11.08], [6.41, 5.28, 5.86], [12.17, 3.6, 7.8], [10.61, 6.21, 0.03], [1.06, 3.7, 0.73], [5.77, 7.59, 2.9], [6.17, 1.66, 5.43], [1.9, 0.94, 10.12], [6.56, 3.91, 11.1], [12.28, 7.56, 9.62], [2.08, 12.34, 1.93], [9.67, 9.62, 7.4], [1.42, 12.6, 8.07], [11.38, 8.02, 7.56], [1.18, 11.13, 4.72], [4.01, 2.16, 12.58], [4.97, 5.26, 12.48], [2.4, 2.57, 5.14], [10.68, 12.26, 2.66], [3.07, 2.92, 10.4], [3.24, 12.01, 11.0], [8.38, 1.62, 4.77], [4.51, 0.0, 5.23], [2.44, 0.36, 4.13], [8.7, 8.0, 5.95], [2.29, 5.03, 9.64], [8.42, 12.71, 3.12], [9.77, 10.0, 5.17], [1.4, 9.79, 6.63], [5.01, 5.14, 7.7], [7.96, 0.88, 0.98], [12.1, 1.2, 8.01], [5.16, 12.13, 9.55], [10.91, 0.82, 6.0], [8.29, 1.6, 7.69]]}}, "density": {"method": "It's an input.", "g_per_cm3": 1.98}, "pressure": {"method": "The static pressure at that density, in r²SCAN+rVV10 by our DFT code.", "known_error": "It was within 1.5 GPa of VASP's in 19 films. It depends on the quench, and isn't a prediction of a deposited film's stress.", "gpa": -1.1}, "thermal_conductivity": {"method": "Calculated by the harmonic theory of Allen and Feldman, in r²SCAN+rVV10 without spin, by our plane-wave PAW DFT code. That relaxed the cell's atoms again at its volume, to 0.003 eV/Å, and found its force constants by perturbation theory, at 500 eV and the k-point (¼, ¼, ¼). They were interpolated to 4×4×4 wavevectors. The long-ranged forces of the Born charges are left out in this cell, where the filled and empty levels at that k-point, which may be a defect's, lie within 0.5 eV, and the levels there are smeared by 0.05 eV. A mode's diffusivity sums its couplings to the others by the heat flux, and we gave that sum's delta function a Gaussian's standard deviation of 1.1 meV, which is four spacings of the lower half of the modes. The modes have Bose–Einstein statistics, and the structure is frozen at every temperature. Anharmonicity, the long free paths of sound waves, any electrons' heat and a film's interfaces are left out.", "known_error": "It failed its check, and can read far too low. For 17 films of silicon nitride, silicon and carbon at room temperature, it gave a median 0.7 of the measured value, and 0.4 to 1.0 for eight in ten. It told them apart no better than one constant does. Hydrogenated silicon came out at a third of the measured value, and a bulk diamond-like carbon at under a tenth. Three carbon films read 0.8 to 1.5 at room temperature, and 0.4 to 0.9 at 100 K.", "cautions": ["Some of these results are doubtful; see the notes after them."], "at_300_k_w_per_m_k": 0.531, "along_x_y_and_z_at_300_k_w_per_m_k": [0.585, 0.559, 0.451], "by_temperature_w_per_m_k": {"100 K": 0.325, "150 K": 0.42, "200 K": 0.476, "250 K": 0.51, "300 K": 0.531, "400 K": 0.555, "500 K": 0.568, "600 K": 0.575}, "notes_on_the_results": {"cautions": ["In this cell, halving or doubling the Gaussian changes the value at 100 K by 11%."]}}, "run_times": ["r²SCAN+rVV10 relaxation, perturbation theory and Allen–Feldman sums in our DFT code (115 atoms): 1,894 s on 16 vCPUs (AMD EPYC)."]}